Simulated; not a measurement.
{"formula": "Rb2Nb3O5Cl7", "space_group": "C2/c", "property": "orbital make-up of the electronic states", "method": {"name": "r²SCAN, with Löwdin's projections of the states", "program": "our DFT code", "known_error": "In our tests on 61 crystals, our DFT code and VASP agreed within 0.05 eV on a centre and 1 point on a share nine times in ten, but another choice of orbitals often changes a share by 10 to 60% of itself, and typically moves a centre by 0.1 eV, or by 0.3 for an early metal's d and 0.7 for a metal's p."}, "notes": ["Our DFT code projects the states on free atoms' orbitals, made orthogonal by Löwdin's method, and our own script averages over energy, so counts and shares are approximate.", "A shell's centre is the mean energy of the middle 80% of its filled states, over all its element's atoms, and its marks are the means around their 10% and 90% points. Its count includes its share of the bonds, so a formally empty shell has one too.", "What a shell has below the lowest energy that is counted, as in the 2s bands of N, O and F, is left out, so its count can be short.", "Energies are from the valence-band top, and states are counted down to −12 eV, or −17 for Rb 4p. A shell may have gaps between its marks, so its centre is a mean and needn't be a level. Weight in a distant band can pull a mark far out, and the centre too.", "The shares of the highest filled and the lowest empty state are means over any states that are degenerate with them. Those within 0.3 eV can differ, since a flatter band nearby can outweigh that state.", "The rest of the states lies in shells that aren't named, such as most elements' outer s, or in no orbital, as between the atoms. Most metals' empty p shells aren't projected on, so their neighbours' counts and shares take in part of that weight.", "These states are calculated without spin–orbit coupling, which would split Rb 4p.", "The remaining notes are on the crystal's structure and ground state.", "The gap in r²SCAN is typically 20 to 30% too narrow, by our tests."], "structure": {"cell": {"a": 17.06, "b": 8.87, "c": 11.129, "beta": 110.92}, "sites": [["Rb", "8f", 0.2005, 0.0429, 0.356], ["Nb", "4e", 0, 0.465, 0.25], ["Nb", "8f", 0.0025, 0.2122, 0.9749], ["O", "4a", 0, 0, 0], ["O", "8f", 0.0012, 0.2873, 0.1229], ["O", "8f", 0.0009, 0.3976, 0.875], ["Cl", "4e", 0, 0.909, 0.25], ["Cl", "8f", 0.1499, 0.21, 0.6219], ["Cl", "8f", 0.1497, 0.4336, 0.3315], ["Cl", "8f", 0.1536, 0.2112, 0.0442]], "relaxed_in": "r²SCAN", "starting_structure": "a calculated one from the Materials Project"}, "values": {"filled_shells": {"Rb 4p": {"electrons_per_atom": 6.0, "centre_eV": -8.39, "lower_mark_eV": -8.4, "upper_mark_eV": -8.3}, "Nb 4d": {"electrons_per_atom": 2.6, "centre_eV": -3.26, "lower_mark_eV": -4.9, "upper_mark_eV": -1.5}, "O 2p": {"electrons_per_atom": 4.7, "centre_eV": -2.52, "lower_mark_eV": -4.6, "upper_mark_eV": -0.5}, "Cl 3p": {"electrons_per_atom": 5.5, "centre_eV": -1.14, "lower_mark_eV": -2.9, "upper_mark_eV": -0.3}}, "shares_within_0.3_eV_of_the_valence_band_top_percent": {"Cl 3p": 81, "O 2p": 17, "Nb 4d": 1, "the rest": 1}, "shares_within_0.3_eV_of_the_conduction_band_bottom_percent": {"Nb 4d": 80, "Cl 3p": 18, "the rest": 2}, "shares_of_the_highest_filled_state_percent": {"Cl 3p": 49, "O 2p": 49, "Nb 4d": 1, "the rest": 2}, "shares_of_the_lowest_empty_state_percent": {"Nb 4d": 80, "Cl 3p": 19, "the rest": 1}}, "ground_state": {"method": "r²SCAN", "program": "our DFT code", "energy_above_hull_meV_per_atom": 0, "magnetic_order": "none"}, "notes_on_the_results": {"notes": ["The highest energy at which Rb 4p holds most of the states is −8.30 eV, and the next band begins 2.65 eV above that."]}, "run_times": {"this_property": ["Our DFT code, r²SCAN single point with density of states (34 atoms, 48 k-points, 294-point k-mesh for the density of states): 1.7 min on 16 vCPUs (AMD EPYC)."]}}